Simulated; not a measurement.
{"formula": "Cs3AsO3S", "space_group": "P2_1/m", "property": "electric field gradients and quadrupole couplings", "method": {"name": "r²SCAN+rVV10", "program": "dft", "known_error": "In our tests on 74 crystals, 83 quadrupole couplings of various elements lay typically 10% from the measured ones, and within 25% four times in five, though small ones can be far off."}, "notes": ["The gradients are for atoms at rest. Vzz is the tensor's principal value of largest size. A coupling is the size of eQVzz/h, for the isotope's tabulated quadrupole moment Q (Stone, IAEA, INDC(NDS)-0833, 2021). A site's number counts its element's sites in the structure's order.", "The remaining notes are on the crystal's structure and ground state.", "The gap in r²SCAN+rVV10 is typically 20 to 30% too narrow, by our tests."], "structure": {"cell": {"a": 6.778, "b": 6.322, "c": 9.532, "beta": 98.47}, "sites": [["Cs", "2e", 0.1747, 0.25, 0.0279], ["Cs", "2e", 0.2367, 0.25, 0.5096], ["Cs", "2e", 0.7019, 0.25, 0.2413], ["As", "2e", 0.8139, 0.25, 0.7112], ["O", "2e", 0.7023, 0.25, 0.5406], ["O", "4f", 0.0411, 0.532, 0.2556], ["S", "2e", 0.5891, 0.25, 0.8551]], "relaxed_in": "r²SCAN+rVV10", "starting_structure": "a guess, made by putting other elements into another crystal's structure, and relaxing or resizing it with learned potentials"}, "values": {"sites": {"Cs1": {"Vzz_1e21_V_per_m2": 9.75, "asymmetry": 0.76, "isotope": "133Cs", "quadrupole_coupling_size_MHz": 0.809, "highest_NQR_line_MHz": 0.163}, "Cs2": {"Vzz_1e21_V_per_m2": 5.28, "asymmetry": 0.12, "isotope": "133Cs", "quadrupole_coupling_size_MHz": 0.438, "highest_NQR_line_MHz": 0.094}, "Cs3": {"Vzz_1e21_V_per_m2": 3.07, "asymmetry": 0.76, "isotope": "133Cs", "quadrupole_coupling_size_MHz": 0.254, "highest_NQR_line_MHz": 0.051}, "As": {"Vzz_1e21_V_per_m2": 5.07, "asymmetry": 0.23, "Vzz_axis": "at 73° to its shortest bond (to O)", "isotope": "75As", "quadrupole_coupling_size_MHz": 38.1, "highest_NQR_line_MHz": 19.2}, "O1": {"Vzz_1e21_V_per_m2": 12.3, "asymmetry": 0.03, "isotope": "17O", "quadrupole_coupling_size_MHz": 7.61, "highest_NQR_line_MHz": 2.28}, "O2": {"Vzz_1e21_V_per_m2": 12.2, "asymmetry": 0.04, "isotope": "17O", "quadrupole_coupling_size_MHz": 7.53, "highest_NQR_line_MHz": 2.26}, "S": {"Vzz_1e21_V_per_m2": 17.8, "asymmetry": 0.01, "isotope": "33S", "quadrupole_coupling_size_MHz": 29.8, "highest_NQR_line_MHz": 14.9}}}, "ground_state": {"method": "r²SCAN+rVV10", "program": "dft", "energy_above_hull_meV_per_atom": 0, "magnetic_order": "none"}, "notes_on_the_results": {"notes": ["By Löwdin's projections, As's p orbital along the axis of Vzz holds 0.81 electrons, and the two across it 0.69 each on average. These counts move charge from anions to cations, so they compare only between sites with like neighbours, and to about 0.03 electron. In our tests an imbalance of under 0.2 electron followed the gradient poorly."]}, "run_times": {"this_property": ["r²SCAN+rVV10 single point with electric field gradients (16 atoms, 96 k-points): 7 s on 16 vCPUs (AMD EPYC).", "r²SCAN+rVV10 single point (16 atoms, 96 k-points): 25 s on 16 vCPUs (Intel Xeon).", "Together these used 8.5 vCPU-minutes."]}}